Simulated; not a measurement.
{"formula": "TbWN3", "space_group": "P2_1/m", "property": "relaxed structure and formation energy", "method": {"name": "r²SCAN", "program": "our DFT code", "known_error": "On compounds of trivalent lanthanides with 4f in the core in our tests, it missed measured volumes by 1.5% and five formation enthalpies by 0.1 eV per atom on average. Its competing phases and elements may have used any of our builds. Put on one zero, their energies agreed within 0.13 meV per atom in nine of ten, but about one magnetic run in fifty ended in another state."}, "notes": ["A learned potential took the relaxation's first steps, and DFT finished it. No distortion of lower symmetry was looked for, except any that an order of spins or orbitals brings, so the crystal may be unstable against one.", "The values with spin–orbit coupling rest on a further run, with no atom moved. All the others leave it out. In our tests on six compounds, our DFT code and VASP differed by 0.01 eV per atom on average in the coupling's effect on the formation energy.", "The hull is built from a list of measured and predicted phases of these elements, in the same method. Most of those were relaxed by a learned potential and then loosely by DFT, which in a few left the potential's cell as it was.", "A label such as N1 counts that element's sites, in the structure's order.", "The formation energy is relative to hcp Tb (taken without spin, though weak 5d moments would lower that metal by about 20 meV per atom in r²SCAN with 4f frozen), bcc W and N₂ molecules.", "Tb is calculated as trivalent, with its 4f electrons held in the core, so their moment and levels are left out. Its PAW file is pslibrary's, regenerated with an added f projector that was set by agreement with VASP.", "Holding 4f in the core leaves false steps in formation energy from one lanthanide to the next. The energy above the hull mostly cancels these steps. A frozen 4f shell overstates the lanthanides' contraction. In our r²SCAN tests against measured cells, insulators' volumes were typically 2% too large with Pr or Nd and 1 to 2% too small with Dy to Tm, against 0.5% too large with Y, La or Lu.", "The gap in r²SCAN is usually too narrow, but the 4f levels that are left out, above all Pr's and Tb's, can really lie inside a wide gap, and make the real one narrower still.", "Its values with spin–orbit coupling are our DFT code's without it, plus the changes that VASP finds in r²SCAN, since our DFT code can't add it with our PAW files that hold 4f electrons in the core."], "structure": {"cell": {"a": 5.601, "b": 3.689, "c": 8.029, "beta": 109.98}, "sites": [["Tb", "2e", 0.2212, 0.25, 0.1821], ["W", "2e", 0.1578, 0.25, 0.6735], ["N", "2e", 0.0753, 0.25, 0.8782], ["N", "2e", 0.4961, 0.25, 0.7325], ["N", "2e", 0.9879, 0.25, 0.3903]], "relaxed_in": "r²SCAN", "before_relaxation": {"source": "a calculated one from the Open Quantum Materials Database", "space_group": "P2_1/m", "cell": {"a": 5.606, "b": 3.689, "c": 8.059, "beta": 109.96}, "sites": [["Tb", "2e", 0.2212, 0.25, 0.1816], ["W", "2e", 0.1577, 0.25, 0.6745], ["N", "2e", 0.075, 0.25, 0.8801], ["N", "2e", 0.499, 0.25, 0.7354], ["N", "2e", 0.9918, 0.25, 0.3901]]}}, "values": {"formation_energy_eV_per_atom": -1.207, "energy_above_hull_meV_per_atom": 6, "band_gap_eV": 2.05, "gap_is_direct": false, "least_direct_gap_eV": 2.11, "density_g_per_cm3": 8.2, "volume_Å3_per_atom": 15.59, "magnetic_order_without_4f_moments": "none", "formation_energy_with_spin_orbit_eV_per_atom": -1.184, "band_gap_with_spin_orbit_eV": 2.03, "least_direct_gap_with_spin_orbit_eV": 2.08, "dimensions_of_bonding": 3, "is_polar": false, "nearest_neighbours_Å": {"W–N": 1.79, "Tb–N": 2.29}, "neighbours": {"Tb": "6 N at 2.29 to 2.45 Å, 2 W at 3.31 Å and 4 Tb (2 at 3.63 and 2 at 3.69 Å)", "W": "5 N at 1.79 to 2.14 Å, 2 W at 3.30 Å and 2 Tb at 3.31 Å [WN₅ square pyramid]", "N1": "1 W at 1.85 Å and 3 Tb (1 at 2.29 and 2 at 2.42 Å)", "N2": "1 W at 1.79 Å and 2 Tb at 2.37 Å", "N3": "3 W (2 at 2.01 and 1 at 2.14 Å) and 1 Tb at 2.45 Å"}, "lowest_mixture_of_other_formulas": [{"formula": "Tb2WN4", "space_group": "Fddd", "share_of_atoms": 0.7, "formation_energy_eV_per_atom": -1.448, "structure_is_from": "Alexandria"}, {"formula": "W2N3", "space_group": "Cm", "share_of_atoms": 0.25, "formation_energy_eV_per_atom": -0.562, "structure_is_from": "the Materials Project"}, {"formula": "N2", "space_group": "Pa-3", "share_of_atoms": 0.05, "formation_energy_eV_per_atom": -0.016, "structure_is_from": "the Materials Project"}], "energy_above_that_mixture_meV_per_atom": -52}, "notes_on_the_results": {"notes": ["Through its 6 N, Tb shares edges with 4 Tb and 2 W, and corners with 4 W. Through its 5 N, W shares edges with 2 Tb and 2 W, and corners with 4 Tb and 2 W (W–N–W 133°).", "The crystal lies 6 meV per atom above another structure of this formula, one built by analogy with a form of YWN₃, in space group C2/c. That structure has a formation energy of −1.213 eV per atom and 15.2 Å³ per atom, and is listed with 20 atoms in its primitive cell. On its own mesh of k-points, that structure's gap is 2.7 eV in r²SCAN.", "No moments survive from a start with parallel spins.", "The band gap is indirect, from a point near k = (0.42, 0.28, −0.48) to Γ. The least direct gap lies at Γ. Here k is in the reciprocal axes of the conventional cell.", "In VASP's r²SCAN, the gap with spin–orbit coupling is 2.03 eV, against 2.06 eV without it."]}, "run_times": {"relaxation_and_ground_state": ["The learned potential PET-OMat, first guess at the structure, which DFT may not use (10 atoms): 11 s on 4 vCPUs (AMD EPYC).", "Our DFT code, r²SCAN single point, 2 runs (10 atoms): 11 s (60 k-points, spin-polarised) and 21 s (240 k-points) on 4 vCPUs (Intel Xeon).", "Our DFT code, r²SCAN relaxation (10 atoms, 60 k-points, 7 steps): 29 s on 4 vCPUs (Intel Xeon).", "Our DFT code, r²SCAN single point with band energies (10 atoms, 60 k-points, bands at 135 k-points): 14 s on 16 vCPUs (Intel Xeon).", "Our DFT code, r²SCAN single point with band energies, 2 runs (10 atoms, 60 k-points): 10 s (bands at 15 k-points) and 19 s (bands at 34 k-points) on 4 vCPUs (Intel Xeon)."]}}